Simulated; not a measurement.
{"formula": "TbFeO3", "space_group": "Pnma", "property": "relaxed structure and ground state", "method": {"name": "r²SCAN0", "program": "our DFT code", "in_general": "The crystal is relaxed with density functional theory in our DFT code, a plane-wave PAW code, using r²SCAN0, a hybrid of r²SCAN with a quarter of exact exchange, with spin. DFT starts from a learned potential's guess (PET-MAD or PET-OMat) where that lies near the starting structure, and from the starting structure too where the guess goes far. A few collinear magnetic orders are tried wherever a moment survives, and the relaxation keeps the starting symmetry unless such an order lowers it. All this is at 0 K, for perfectly ordered crystals, without zero-point energy, spin–orbit coupling, a Hubbard U or long-range dispersion forces. Here r²SCAN relaxes each crystal first and searches its magnetic orders. r²SCAN0 then relaxes it again on a coarser k-mesh, and its energy is corrected to the usual mesh by the change that r²SCAN shows between the two. In HSE06, where we tested it, that leaves an error of about 2 meV per atom in an insulator, and up to 20 in a metal. Where both functionals give a crystal no moments and a gap of over 0.15 eV, and r²SCAN shows that the coarser mesh displaces its structure, that is corrected in the same way.", "caveats": ["Holding 4f in the core can leave false steps in formation energy against La and Lu, which keep it in the valence. We haven't measured them in r²SCAN0. A frozen 4f shell overstates the lanthanides' contraction. In our r²SCAN tests against measured cells, insulators' volumes were typically 2% too large with Pr or Nd and 1 to 2% too small with Dy to Tm, against 0.5% too large with Y, La or Lu.", "Our PAW files hold the 4f electrons of Tb in the core, as those of a trivalent ion, so its 4f moments and levels are left out unless a method treats that shell by name."]}, "notes": ["Tb is calculated as trivalent, with its 4f electrons held in the core, so their moment and levels are left out. Its PAW file is pslibrary's, regenerated by Quantum ESPRESSO 7.5's atomic code with an added f projector that was set by agreement with VASP.", "Holding 4f in the core can leave false steps in formation energy against La and Lu, which keep it in the valence. We haven't measured them in r²SCAN0. A frozen 4f shell overstates the lanthanides' contraction. In our r²SCAN tests against measured cells, insulators' volumes were typically 2% too large with Pr or Nd and 1 to 2% too small with Dy to Tm, against 0.5% too large with Y, La or Lu."], "structure": {"cell": {"a": 5.568, "b": 7.592, "c": 5.275}, "sites": [["Tb", "4c", 0.0667, 0.25, 0.4822], ["Fe", "4a", 0, 0, 0], ["O", "4c", 0.4633, 0.25, 0.6069], ["O", "8d", 0.1972, 0.5555, 0.6951]], "relaxed_in": "r²SCAN0", "starting_structure": "a measured one from the Crystallography Open Database", "before_relaxation": {"space_group": "Pnma", "cell": {"a": 5.602, "b": 7.635, "c": 5.326}, "sites": [["Tb", "4c", 0.066, 0.25, 0.4815], ["Fe", "4a", 0, 0, 0], ["O", "4c", 0.458, 0.25, 0.61], ["O", "8d", 0.194, 0.553, 0.692]]}}, "values": {"volume_Å3_per_atom": 11.15, "density_g_per_cm3": 7.83, "formation_energy_eV_per_atom": -3.046, "band_gap_eV": 5.12, "least_direct_gap_eV": 5.12, "magnetic_order_without_4f_moments": "antiferromagnetic", "net_spin_moment_without_4f_moments_μB_per_formula_unit": 0.0, "largest_atomic_spin_moment_without_4f_moments_μB": 4.06}, "measured": ["Measured at an unlisted temperature: a = 5.602 Å, b = 7.635 Å and c = 5.326 Å (Bertaut et al., Solid State Communications, 1967; COD 1008091). The relaxed volume is 2.1% smaller. In the measured cell, the relaxed fractional coordinates put every atom within 0.04 Å of its measured place."], "notes_on_the_results": {"notes": ["Relaxed TbFeO₃: space group Pnma, 20 atoms in the primitive cell, 11.15 Å³ per atom, 7.83 g/cm³", "Neighbours: Tb has 8 O at 2.24 to 2.68 Å [1 more O at 3.16 Å]. Fe has 6 O (4 at 1.99 and 2 at 2.02 Å) [FeO₆ octahedron]. O1 has 2 Fe at 1.99 Å (145° apart) and 2 Tb at 2.24 and 2.30 Å. O2 has 2 Fe at 1.99 and 2.02 Å (146° apart) and 3 Tb (1 at 2.28, 1 at 2.49 and 1 at 2.68 Å). The shortest Tb–Fe distance is 3.07 Å, Tb–Tb 3.71 Å and Fe–Fe 3.80 Å.", "Formation energy: −3.046 eV per atom, from hcp Tb (space group P6_3/mmc, with weak ferromagnetic 5d moments in r²SCAN0), ferromagnetic bcc Fe (space group Im-3m) and O₂ molecules.", "Magnetism: antiferromagnetic, with no net moment. Spins are opposed in all of the Fe–Fe pairs at 3.80 Å and in all at 3.84 Å. The spins form alternating (110) layers, 2.2 Å apart. The pairs that O bridges at over 140° are Fe–O–Fe at 3.80 Å (145°) and 3.84 Å (146°), all opposed. The moments within atomic spheres, whose radii are about 0.4 of each atom's shortest bond and so grow with it, are Fe ±4.06 μB. Tb's 4f moment is left out, since its 4f electrons are held in the core. r²SCAN searched the magnetic orders from 18 collinear starts, and its best with opposed spins was then relaxed in r²SCAN0, as were parallel spins. In r²SCAN0 it lies 162 meV per Fe below them. In r²SCAN itself, the best order with opposed spins lies 283 meV per Fe below parallel spins.", "r²SCAN had relaxed the crystal to 11.27 Å³ per atom.", "Band gap (r²SCAN0): 5.12 eV, direct, at the zone-boundary point k = (0, 0.5, 0.5). On this structure r²SCAN's gap is 1.64 eV, and direct. Here k is in the reciprocal axes of the conventional cell."]}, "run_times": {"this_calculation": ["The learned potential PET-OMat, first guess at the structure, which DFT may not use (20 atoms): 7 s on 4 vCPUs (AMD EPYC).", "Our DFT code, r²SCAN single point, 7 runs (20 atoms): from 15 s (72 k-points, light settings) to 39 s (72 k-points, spin-polarised, light settings) on 4 vCPUs, summing to 3.4 min.", "Our DFT code, r²SCAN single point, 22 runs (spin-polarised): from 6 s (20 atoms, 72 k-points, light settings) to 33 s (20 atoms, 420 k-points) on 16 vCPUs, summing to 6.9 min.", "Our DFT code, r²SCAN relaxation, 2 runs (20 atoms, spin-polarised): 38 s (90 k-points, 6 steps) and 45 s (36 k-points, 7 steps) on 16 vCPUs.", "Our DFT code, r²SCAN0 single point, 4 runs (20 atoms, 24 k-points, spin-polarised): 80 to 99 s each on 16 vCPUs (AMD EPYC), summing to 5.9 min.", "Our DFT code, PBEsol+U single point, 2 runs (20 atoms, 18 k-points, spin-polarised): 15 to 29 s each on 4 vCPUs (Intel Xeon).", "Our DFT code, r²SCAN0 relaxation, 2 runs (20 atoms, 24 k-points, spin-polarised): 8.6 min (6 steps) and 9.3 min (5 steps) on 16 vCPUs (Intel Xeon).", "Our DFT code, r²SCAN single point with band energies, 2 runs (20 atoms, 200 k-points, spin-polarised): 29 s (bands at 101 k-points) and 46 s (bands at 20 k-points) on 16 vCPUs (AMD EPYC).", "Our DFT code, r²SCAN0 single point with band energies (20 atoms, 32 k-points, bands at 1 k-point, spin-polarised): 2.0 min on 16 vCPUs (AMD EPYC).", "Together these used 9.7 vCPU-hours."]}}